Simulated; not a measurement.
{"formula": "GdH2Cl", "space_group": "R-3m", "property": "effective masses", "method": {"name": "r²SCAN+rVV10 without spin–orbit coupling or phonons, as the bare bands' conductivity masses, averaged over each edge's carriers at 300 K", "program": "The DFT code and BoltzTraP2 26.3.1"}, "notes": ["A carrier's mass is the harmonic mean over directions.", "The distance to the next band is the least at one k-point, among the states within 0.1 eV of the edge.", "The masses are averaged over magnetic domains.", "Spin–orbit coupling on its heavy atoms can change the masses markedly.", "The moments are held in their order, which a real crystal may have lost at 300 K. Another order, even of nearly the same energy, can halve or double a heavy mass.", "Values are capped at 50 mₑ. A heavier mass is only rough, and the interpolation's noise can make it far too light.", "The remaining notes are on the crystal's structure and ground state.", "The gap in r²SCAN+rVV10 is typically 20 to 30% too narrow, by our tests.", "r²SCAN+rVV10 can choose the wrong magnetic order, or give one to a crystal that really has none."], "caution": "Some of these results are doubtful; see the notes after them.", "structure": {"cell": {"a": 3.743, "c": 29.326}, "sites": [["Gd", "6c", 0, 0, 0.1109], ["H", "6c", 0, 0, 0.1874], ["H", "6c", 0, 0, 0.4522], ["Cl", "6c", 0, 0, 0.2829]], "relaxed_in": "r²SCAN+rVV10", "starting_structure": "a calculated one, made by putting other elements into a structure from the Materials Project or the Crystallography Open Database and relaxing it with the learned potential PET-OMat"}, "values": {"electron_mass_mₑ": 4.0, "electron_masses_by_direction_mₑ": {"in the ab plane": 2.8, "along c": 49}, "electron_density_of_states_mass_mₑ": 5.6, "effective_density_of_conduction_states_at_300_K_per_cm3": 3.3e+20, "distance_to_the_next_conduction_band_of_its_spin_eV": 0.19, "hole_mass_mₑ": 0.37, "hole_masses_by_direction_mₑ": {"in the ab plane": 0.24, "along c": "over 50"}, "hole_density_of_states_mass_mₑ": 1.0, "effective_density_of_valence_states_at_300_K_per_cm3": 2.5e+19, "distance_to_the_next_valence_band_of_its_spin_eV": 1.58}, "ground_state": {"method": "r²SCAN+rVV10", "program": "dft", "energy_above_hull_meV_per_atom": 0, "magnetic_order": "antiferromagnetic"}, "notes_on_the_results": {"notes": ["Holes: 0.24 mₑ in the ab plane and 1500 along c, with a harmonic mean of 0.37. Their density-of-states mass, with all bands and valleys, is 1.00 mₑ. At the edge's own wavevector, the next band of its spin lies 1.64 eV lower. Among the states within 0.1 eV of the edge, that vertical distance falls to about 1.58 eV.", "The magnetic cell is twice as large as the crystal's primitive cell. That folds the bands, so the next band can be the same one, brought from another wavevector."], "on_the_method": {"known_error": "We have no test on magnets or on bands as narrow as its electrons', whose masses depend strongly on the functional, and whose real carriers often hop as small polarons."}}, "run_times": {"this_property": ["r²SCAN+rVV10 single point with band energies, 5 runs (16 atoms, 196 k-points, spin-polarised): from 15 s (bands at 75 k-points) to 25 s (bands at 320 k-points) on 16 vCPUs (AMD EPYC), summing to 1.8 min.", "BoltzTraP2, band interpolation and Boltzmann transport (16 atoms, 16 bands, 583 irreducible k-points): 10 s on 4 vCPUs (Intel Xeon).", "Together these used 29 vCPU-minutes."]}}